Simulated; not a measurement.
{"formula": "Na3AcSb2Se6", "space_group": "C2/m", "property": "refractive index and optical absorption", "method": {"name": "r²SCAN+rVV10 by independent particles, moved to HSE06's gap, without excitons, local fields, phonons or spin–orbit coupling", "program": "dft", "known_error": "In our tests on 54 crystals with direct gaps over 1.2 eV, it missed the refractive index measured below the gap by 3% on average, while Abbe numbers were about a quarter too high, and absorption near the edge was often only half the measured."}, "notes": ["If p, d or f levels of Sb form a band edge, spin–orbit coupling mixes them, which can brighten a weak or forbidden transition, though not one that parity forbids, and can shrink the spread between polarisations.", "The onsets share the error of HSE06's gap. In our tests on 150 semiconductors to which it gave 1 to 4 eV, HSE06 missed the measured gap by 0.3 eV on average, and was up to about 1 eV too narrow in ionic ones.", "Coordinates of k are in the reciprocal axes of the conventional cell.", "The remaining notes are on the crystal's structure and ground state.", "The gap in r²SCAN+rVV10 is typically 20 to 30% too narrow, by our tests.", "With spin–orbit coupling a gap in r²SCAN+rVV10 is usually too narrow, so it needn't be nearer the real one than the gap without."], "caution": "Some of these results are doubtful; see the notes after them.", "structure": {"cell": {"a": 7.323, "b": 12.721, "c": 7.366, "beta": 109.48}, "sites": [["Na", "2a", 0, 0, 0], ["Na", "4g", 0, 0.334, 0], ["Ac", "2d", 0, 0.5, 0.5], ["Sb", "4h", 0, 0.1676, 0.5], ["Se", "4i", 0.2296, 0, 0.7431], ["Se", "8j", 0.2445, 0.1768, 0.2609]], "relaxed_in": "r²SCAN+rVV10", "starting_structure": "a calculated one from the Alexandria database"}, "values": {"refractive_index_at_long_wavelengths": 2.97, "electronic_permittivity": 8.83, "refractive_index_at_589_nm": 3.53, "refractive_index_at_589_nm_by_polarisation": {"perpendicular to the ab plane": 3.27, "along b": 3.64, "along a": 3.66}, "birefringence_at_long_wavelengths": 0.222, "birefringence_at_589_nm": 0.386, "abbe_number": null, "onset_of_direct_absorption_at_1_per_μm_eV": 2.4, "onset_above_band_gap_eV": 0.24, "onset_of_direct_absorption_at_10_per_μm_eV": 2.57, "direct_absorption_at_589_nm_per_μm": 0, "efficiency_of_an_ideal_solar_cell_0.5_μm_thick_by_direct_absorption_percent": 12.7}, "ground_state": {"method": "r²SCAN+rVV10", "program": "dft", "energy_above_hull_meV_per_atom": 23, "magnetic_order": "none"}, "notes_on_the_results": {"notes": ["Every transition is moved up by 0.30 eV, which makes the least direct gap 2.39 eV, as in HSE06. The band gap in HSE06 is 2.17 eV, and without phonons nothing is absorbed between the two.", "The transition across r²SCAN+rVV10's least direct gap, at a point near k = (0.11, 0, 0.33), is weak: its Kane energy 2|p|²/m is 0.11 eV, as a mean over polarisations. The first transition at that point whose mean Kane energy is 1 eV or more lies 0.06 eV higher.", "Some polarisation reaches 1 per μm at 2.39 eV, and at 2.49 eV all of them do, a spread of 0.10 eV. The first polarisation lies at 46° from c and the last at 30° from a, 86° apart.", "Up to 9 eV, the mean ε₂, smoothed by 0.1 eV, has peaks of 21 at 3.8 eV and 6.3 at 7.4 eV.", "The mean index rises by 1.0752 from 656 to 486 nm, for an Abbe number of 2.4, which doesn't count, since the crystal absorbs at or near those wavelengths.", "Sunlight (AM1.5G) offers 11.2 mA/cm² above the band gap of 2.17 eV, of which a film 500 nm thick on a mirror, with no reflection at its front, absorbs 7.4 by direct transitions. With only the radiative loss of a perfect absorber with that gap, a film's efficiency would be 12.7%.", "Spin–orbit coupling, which is left out, narrows the least direct gap by 0.10 eV, and may move the onsets by as much."]}, "run_times": {"this_property": ["HSE06 single point with band energies (12 atoms, 36 k-points, bands at 7 k-points): 63 s on 32 vCPUs (Intel Xeon).", "r²SCAN+rVV10 single point with independent-particle optics, 2 runs (12 atoms, 60 k-points): 35 s (1 k-point for the optics, 34 empty bands) and 25 min (71 empty bands, k·p interpolation between the k-points) on 4 vCPUs.", "Together these used 2.2 vCPU-hours."]}}